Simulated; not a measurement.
{"formula": "RbCoRuCl6", "space_group": "C2", "property": "magnetic ground state among collinear orders", "method": {"name": "r²SCAN+U+rVV10 (U = 2.3 eV on Co)", "program": "dft", "known_error": "On oxides and halides with a U in our tests, it told rightly whether a magnet has a net moment or is an antiferromagnet in 158 of 184, missed measured ordered moments by 0.3 μB on average, and gave an order to 10 of 11 that really have none. Its competing phases and elements may have used any of our builds. Put on one zero, their energies agreed within 0.13 meV per atom in nine of ten, but about one magnetic run in fifty ended in another state."}, "notes": ["The moments are spins alone, and a site's is that within a sphere whose radius is about 0.4 of its atom's shortest bond. That holds only a third to three quarters of a 4d or 5d ion's spin.", "A label such as Cl3 counts that element's sites, in the structure's order.", "The crystal's structure is within 0.1 Å of space group P312.", "With a U, an order of the d orbitals can distort a crystal far more than it really does."], "caution": "Some of these results are doubtful; see the notes after them.", "values": {"magnetic_order": "antiferromagnetic", "kind_of_order_is_decided_in_this_method": false, "net_moment_μB_per_formula_unit": 0.0, "site_moments_μB": {"Co": [2.67, -2.67], "Ru": [0.71, -0.71], "Cl3": [0.03, -0.03], "Cl2": [0.06, -0.06]}, "list_of_orders": [{"order": "the ground state's order (spins opposed in none of the Co–Ru pairs at 3.57 Å, all at 3.61 Å and all of the Co–Co pairs at 7.33 Å)", "energy_meV_per_magnetic_atom": -2.6}, {"order": "spins opposed in none of the Co–Ru pairs at 3.57 Å, all at 3.61 Å and none of the Co–Co pairs at 7.33 Å", "energy_meV_per_magnetic_atom": -2.6}, {"order": "spins opposed in half of the Co–Ru pairs at 3.57 Å, all at 3.61 Å and none of the Co–Co pairs at 7.33 Å", "energy_meV_per_magnetic_atom": -2.0}, {"order": "spins opposed in all of the Co–Ru pairs at 3.57 Å, all at 3.61 Å and all of the Co–Co pairs at 7.33 Å", "energy_meV_per_magnetic_atom": -1.5}, {"order": "Co opposed to Ru (spins opposed in all of the Co–Ru pairs at 3.57 Å, all at 3.61 Å and none of the Co–Co pairs at 7.33 Å)", "energy_meV_per_magnetic_atom": -1.5}, {"order": "parallel spins", "energy_meV_per_magnetic_atom": 0}]}, "structure": {"cell": {"a": 6.212, "b": 10.74, "c": 7.334, "beta": 90.46}, "sites": [["Rb", "2a", 0, 0, 0], ["Co", "2b", 0, 0.6691, 0.5], ["Ru", "2b", 0, 0.3334, 0.5], ["Cl", "4c", 0.1293, 0.4975, 0.689], ["Cl", "4c", 0.1737, 0.1872, 0.6869], ["Cl", "4c", 0.1869, 0.8223, 0.6853]], "relaxed_in": "r²SCAN+U+rVV10 (U = 2.3 eV on Co)", "starting_structure": "a calculated one from the Alexandria database"}, "ground_state": {"method": "r²SCAN+U+rVV10", "program": "dft", "energy_above_hull_meV_per_atom": 50}, "notes_on_the_results": {"notes": ["By their coarse meshes of k-points, the list's energies can be several meV off.", "The crystal's relaxation began in space group P312 with 9 atoms in the primitive cell, and didn't keep that symmetry.", "The magnetic order is undecided, since the lowest states are too close to rank with confidence. One of them has a net moment of 2.0 μB per formula unit, and the values are for another. Spins are parallel out to 3.57 Å, and opposed in all of the Co–Ru pairs at 3.61 Å.", "This is the lowest state found from 13 collinear starts. The list's distances and energies, per Co or Ru atom, are from rougher runs with fewer k-points, on the structure relaxed from parallel spins. With the full k-points, and relaxed only where that promised a gain, this state lies 2.6 meV per Co or Ru atom below parallel spins. Relaxing this order promised next to no gain, so its structure is the one to which the parallel start relaxed. The gap depends on the order: in r²SCAN+U+rVV10 and on the same k-points, another state, with a net moment of 2.0 μB per formula unit, has a gap that is 0.12 eV narrower. The list leaves out further states, from −2.0 up.", "The electrons with a U may settle in several states, and this is the lowest that a search found in this cell. The orbitals with a U have less symmetry than the starting structure, and the atoms were free to follow. A run that starts from free atoms' orbitals, with high parallel spins, ends instead in a metal. That lies 85 meV per atom above the lowest state that a search of the orbitals finds, with both on a starting guess that a learned potential had relaxed and DFT hadn't.", "The crystal has moments on Ru, which has no U, and in our tests on such compounds the gap in r²SCAN+U+rVV10 was typically a third of HSE06's.", "The ground state leaves out spin–orbit coupling, which is strong on Ru, and can change or remove the moments, and with them the order and any gap."]}}